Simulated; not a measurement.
{"material": "amorphous SiO₂/largely crystalline HfO₂ with an oxide layer of 75% Ta and 25% Dy", "family": "dipole layers between amorphous silica and largely crystalline hafnia", "design": {"dopant": "Dy", "codopant": "Ta", "share": 75}, "added_cations_1e14_per_cm2": {"Dy": 1.81, "Ta": 5.44}, "method": "Learned potentials made this structure. NEP89 quenched the two films, and PET-MAD relaxed them, and then, with every mass set to 25 u, melted the middle of the stack at 5000 K, held it at 3200 K for 4.5 ps, cooled it to 1400 K in 9 ps and then to 100 K, and relaxed it. r²SCAN in our DFT code at 500 eV (PAW, Γ point, dipole correction) then relaxed it for up to 12 steps, towards 0.12 eV/Å. Atoms tagged 0 stayed where the potentials put them, and those tagged 2 moved as one body. The undoped stacks' and crystalline oxides' values were calculated beforehand in our DFT code, with the same PAW files. A threshold shift is the vacuum step of a blank, which is the same stack with a layer of HfO₂, less this stack's. The learned potential is poor for open 4f shells, so it melted Y in place of Dy, and only the DFT relaxation tells the two apart. There Dy is trivalent, with its 4f electrons held in the core, so their levels are left out of the gap.", "check_against_measurements": "This method missed its check: for six elements, differences between mean shifts were 0.32 V off, where 0.25 was allowed and predicting no change gives 0.44. That supports a large change's direction, and not its size. The other quantities are unchecked. Measured with Dy alone, in other stacks: about −0.25 V from a 1 nm cap, of which an unknown share reached the interface (Van Elshocht et al., Journal of Vacuum Science and Technology B 27, 209, 2009).", "limits": "There is no silicon channel, gate metal or fixed charge, and the layer was put at the interface by hand. The potentials have no explicit long-range electrostatics. PET-MAD's energies favour large dipoles more than r²SCAN's do, so it probably exaggerates differences between layers. The slab's free faces can set its gap. The melt's height is fixed by an assumed volume for each oxide, which the added thickness mostly repeats.", "note": "This is one small glass. Its step scatters from glass to glass by 0.6 to 1.2 V, depending on the layer, so only the mean of many is a prediction. A state's shares are as our DFT code divides it among the atoms, and another division would give other shares.", "caution": "Some of these results are doubtful; see the notes after them.", "zero_of_the_shifts": "The blank only adds HfO₂ to HfO₂, which should shift nothing, yet its vacuum step lies 0.26 ± 0.05 V from that of the stack with no layer, for an unknown cause. So the zero of these shifts is unsure by about that much, and those from the blank were mostly more negative than the measured ones. This layer's mean shift is negative from the blank and positive from the stack with no layer, so the calculation doesn't show which way it moves a threshold.", "threshold_shift_of_all_cells_V": {"mean": -0.129, "standard_error": 0.079, "cells": 127, "mean_from_the_stack_with_no_layer": 0.136}, "r2SCAN": {"vacuum_step_hafnia_less_silica_eV": -0.932, "slab_gap_eV": 4.237, "highest_filled_state_shares": {"O": 0.95, "Si": 0.0, "Hf": 0.05, "Ta": 0.0, "Dy": 0.0}, "lowest_empty_state_shares": {"O": 0.35, "Si": 0.01, "Hf": 0.09, "Ta": 0.54, "Dy": 0.01}, "threshold_shift_V": -1.067, "largest_force_left_eV_per_angstrom": 0.1, "dopants": {"Dy": {"effective_coordination_number": 5.03, "oxygen_bond_angstrom": 2.24, "share_of_its_oxygens_on_Si": 0.2, "share_of_its_oxygens_on_Hf": 0.4}, "Ta": {"effective_coordination_number": 5.02, "oxygen_bond_angstrom": 1.95, "share_of_its_oxygens_on_Si": 0.11, "share_of_its_oxygens_on_Hf": 0.68}}, "Si_O_Si_bridges": 46, "oxygens_on_one_Si": 4, "O_O_bonds": 0}, "HSE06_on_that_structure": {"vacuum_step_hafnia_less_silica_eV": -1.032, "slab_gap_eV": 5.375}, "structure_from_the_learned_potentials": {"cell_angstrom": [10.5, 10.5, 30.0], "elements": "O O O O Si O O Si O O O Si O O Si O O Si O O O O O O O O O O Si O Si O Si O O Si O Si O O O O Si O Si O O Si O O Si Si Si O O Si O O O O O Si Si O Si Si O Si Si Si O O O O O O O O O O O Hf Hf O Hf Hf O O O O O O O O O O O O O Hf O Hf O Hf O O O Hf O O O O Hf O O O O O Hf O Hf O Hf Hf Hf Hf Hf Hf Hf Hf O O O Hf Hf O O Hf O O O Hf O Hf Ta O O Ta O O O O Ta Ta O O O Ta O Ta O O O O Dy O O O O Dy", "tags": "10111101010011110011001101001001100010001001010101010111000000010100100111211111222121211122212122222212121112221111221211211111212212222222111211111111111111111111111111", "positions_angstrom": [[1.109, 1.907, 10.04], [8.316, 8.392, 5.6], [4.128, 4.943, 9.699], [1.946, 0.824, 12.259], [1.577, 2.233, 11.56], [9.186, 4.932, 12.394], [6.318, 6.711, 5.422], [4.196, 3.634, 10.677], [1.421, 1.264, 5.676], [6.393, 0.763, 10.61], [6.534, 1.057, 6.101], [5.37, 5.598, 6.114], [4.079, 9.998, 10.33], [5.306, 4.075, 11.807], [8.945, 9.19, 11.532], [0.257, 2.881, 12.247], [9.181, 1.003, 5.742], [1.27, 0.757, 8.973], [7.984, 10.178, 12.375], [8.659, 10.412, 17.145], [0.269, 9.429, 5.877], [5.67, 9.144, 5.909], [9.135, 7.679, 12.245], [3.323, 7.518, 9.325], [2.613, 5.385, 7.717], [7.014, 6.113, 11.502], [7.86, 4.992, 8.278], [8.038, 2.604, 7.459], [5.963, 5.396, 12.538], [3.978, 0.631, 5.877], [2.709, 4.539, 6.332], [9.257, 6.256, 10.117], [2.866, 8.915, 10.121], [3.137, 3.019, 6.63], [5.168, 0.045, 8.174], [8.206, 8.943, 8.501], [1.588, 9.713, 9.472], [0.126, 0.5, 6.259], [1.202, 4.577, 5.74], [2.591, 0.856, 8.046], [2.799, 3.3, 11.479], [9.595, 8.329, 7.922], [6.825, 8.054, 6.183], [4.363, 9.551, 14.233], [2.78, 1.459, 6.545], [4.506, 2.236, 9.845], [8.992, 4.563, 5.938], [8.608, 6.254, 11.592], [10.44, 6.802, 5.948], [8.135, 2.343, 12.026], [10.389, 5.257, 6.421], [1.272, 9.824, 12.363], [3.793, 6.082, 8.557], [10.394, 9.86, 11.435], [9.332, 3.665, 10.108], [7.127, 1.035, 12.046], [3.939, 5.173, 5.445], [8.042, 10.459, 7.935], [7.034, 8.044, 7.812], [0.086, 0.824, 7.872], [4.993, 6.322, 7.514], [9.786, 8.22, 6.307], [7.77, 4.099, 6.928], [8.229, 8.93, 10.104], [9.235, 4.966, 9.147], [5.025, 0.664, 9.702], [6.305, 4.276, 6.27], [5.329, 0.082, 6.551], [9.324, 3.412, 11.718], [7.97, 1.132, 6.823], [10.423, 5.112, 8.055], [2.322, 8.704, 11.672], [4.885, 3.524, 17.669], [7.355, 4.939, 19.166], [5.717, 6.977, 24.524], [4.767, 5.997, 18.713], [8.5, 3.94, 16.31], [10.205, 5.65, 18.604], [6.275, 4.998, 16.382], [2.307, 7.164, 14.253], [8.479, 1.726, 22.762], [1.759, 8.722, 24.15], [4.346, 10.474, 23.051], [6.599, 1.724, 16.078], [9.593, 3.476, 23.051], [8.425, 6.758, 19.124], [5.757, 5.22, 22.568], [10.33, 3.399, 20.827], [1.694, 10.421, 20.762], [7.249, 8.738, 18.522], [8.158, 6.972, 24.576], [2.907, 10.473, 24.575], [3.23, 5.224, 22.763], [2.238, 2.095, 19.65], [0.466, 6.975, 24.522], [5.034, 3.486, 20.829], [5.717, 3.473, 24.526], [0.509, 8.722, 22.565], [2.907, 3.473, 24.578], [1.758, 5.223, 24.15], [8.158, 10.473, 24.574], [7.011, 8.722, 24.152], [9.68, 8.748, 18.969], [1.759, 1.721, 24.15], [4.339, 8.766, 19.012], [0.507, 5.224, 22.564], [2.544, 6.551, 17.278], [0.52, 8.716, 20.476], [6.633, 9.546, 15.583], [3.23, 1.725, 22.762], [8.481, 8.723, 22.761], [8.478, 5.224, 22.76], [5.839, 8.701, 20.37], [10.254, 1.094, 18.836], [1.733, 7.073, 20.737], [9.718, 6.89, 20.872], [8.158, 3.475, 24.578], [5.757, 1.715, 22.568], [3.061, 7.086, 19.213], [0.507, 1.714, 22.566], [4.344, 5.444, 16.841], [4.486, 10.487, 20.95], [7.01, 1.722, 24.152], [5.706, 1.615, 20.32], [3.158, 2.406, 17.314], [0.619, 5.309, 20.417], [3.137, 10.427, 19.285], [6.902, 3.168, 17.388], [4.344, 3.474, 23.054], [5.781, 5.343, 20.357], [2.907, 6.973, 24.576], [5.758, 8.721, 22.568], [0.832, 9.405, 13.815], [9.596, 10.474, 23.049], [7.01, 5.223, 24.152], [3.23, 8.723, 22.761], [0.467, 3.475, 24.52], [4.345, 6.975, 23.052], [5.717, 10.474, 24.524], [0.466, 10.474, 24.522], [7.311, 1.924, 19.019], [8.421, 0.029, 19.19], [4.489, 6.992, 20.946], [9.595, 6.974, 23.049], [7.837, 5.499, 15.504], [1.787, 8.792, 18.8], [4.832, 6.534, 12.807], [5.503, 0.585, 14.993], [2.88, 4.264, 16.221], [7.969, 6.766, 17.13], [2.16, 5.053, 19.224], [6.07, 1.201, 13.275], [8.028, 8.689, 16.502], [1.154, 5.028, 17.208], [2.355, 0.52, 17.481], [9.692, 0.006, 20.952], [6.95, 10.404, 20.572], [4.02, 7.696, 14.109], [8.271, 7.265, 14.797], [0.642, 1.639, 20.42], [9.936, 8.581, 16.092], [4.561, 1.27, 18.714], [7.021, 7.058, 20.57], [1.131, 3.186, 17.407], [0.09, 7.432, 14.4], [4.801, 7.021, 15.613], [4.025, 1.495, 15.662], [0.094, 5.632, 15.786], [6.827, 5.031, 13.868], [0.453, 10.026, 17.306]]}, "structure_after_r2SCAN": {"cell_angstrom": [10.5, 10.5, 30.0], "elements": "O O O O Si O O Si O O O Si O O Si O O Si O O O O O O O O O O Si O Si O Si O O Si O Si O O O O Si O Si O O Si O O Si Si Si O O Si O O O O O Si Si O Si Si O Si Si Si O O O O O O O O O O O Hf Hf O Hf Hf O O O O O O O O O O O O O Hf O Hf O Hf O O O Hf O O O O Hf O O O O O Hf O Hf O Hf Hf Hf Hf Hf Hf Hf Hf O O O Hf Hf O O Hf O O O Hf O Hf Ta O O Ta O O O O Ta Ta O O O Ta O Ta O O O O Dy O O O O Dy", "tags": "10111101010011110011001101001001100010001001010101010111000000010100100111211111222121211122212122222212121112221111221211211111212212222222111211111111111111111111111111", "positions_angstrom": [[1.064, 1.848, 10.084], [8.316, 8.392, 5.6], [4.058, 4.902, 9.676], [1.821, 0.749, 12.352], [1.506, 2.16, 11.618], [9.137, 4.941, 12.36], [6.318, 6.711, 5.422], [4.097, 3.548, 10.599], [1.421, 1.264, 5.676], [6.383, 0.778, 10.52], [6.534, 1.057, 6.101], [5.37, 5.598, 6.114], [4.053, 9.972, 10.338], [5.286, 3.889, 11.645], [8.885, 9.173, 11.529], [0.185, 2.85, 12.269], [9.181, 1.003, 5.742], [1.27, 0.757, 8.973], [7.943, 10.193, 12.343], [8.105, 9.996, 16.776], [0.269, 9.429, 5.877], [5.67, 9.144, 5.909], [8.982, 7.65, 12.229], [3.312, 7.505, 9.332], [2.613, 5.385, 7.717], [6.924, 6.016, 11.369], [7.86, 4.992, 8.278], [8.038, 2.604, 7.459], [5.877, 5.226, 12.365], [3.978, 0.631, 5.877], [2.709, 4.539, 6.332], [9.238, 6.263, 10.102], [2.831, 8.898, 10.131], [3.137, 3.019, 6.63], [5.168, 0.045, 8.174], [8.206, 8.943, 8.501], [1.576, 9.707, 9.463], [0.126, 0.5, 6.259], [1.202, 4.577, 5.74], [2.591, 0.856, 8.046], [2.744, 3.209, 11.478], [9.595, 8.329, 7.922], [6.825, 8.054, 6.183], [3.938, 9.264, 13.926], [2.78, 1.459, 6.545], [4.394, 2.175, 9.753], [8.992, 4.563, 5.938], [8.503, 6.225, 11.536], [10.44, 6.802, 5.948], [8.056, 2.338, 12.007], [10.389, 5.257, 6.421], [1.193, 9.72, 12.441], [3.793, 6.082, 8.557], [10.361, 9.772, 11.45], [9.319, 3.664, 10.107], [7.054, 1.024, 11.988], [3.939, 5.173, 5.445], [8.042, 10.459, 7.935], [7.034, 8.044, 7.812], [0.086, 0.824, 7.872], [4.993, 6.322, 7.514], [9.786, 8.22, 6.307], [7.77, 4.099, 6.928], [8.192, 8.921, 10.095], [9.235, 4.966, 9.147], [4.984, 0.638, 9.685], [6.305, 4.276, 6.27], [5.329, 0.082, 6.551], [9.265, 3.397, 11.717], [7.97, 1.132, 6.823], [10.423, 5.112, 8.055], [2.267, 8.653, 11.674], [4.358, 3.158, 17.304], [6.683, 4.44, 18.81], [5.044, 6.503, 24.135], [4.134, 5.613, 18.286], [8.049, 3.466, 16.175], [9.578, 5.146, 18.256], [5.836, 4.612, 15.972], [1.924, 6.756, 13.813], [7.807, 1.252, 22.372], [1.087, 8.249, 23.761], [3.673, 10.0, 22.662], [6.109, 1.325, 15.896], [8.92, 3.002, 22.662], [7.819, 6.328, 18.838], [5.085, 4.746, 22.179], [9.658, 2.942, 20.442], [1.037, 9.956, 20.405], [6.554, 8.345, 18.112], [7.486, 6.498, 24.187], [2.234, 9.999, 24.186], [2.558, 4.75, 22.374], [1.576, 1.639, 19.344], [-0.207, 6.502, 24.133], [4.361, 3.031, 20.442], [5.044, 2.999, 24.137], [-0.164, 8.248, 22.176], [2.235, 2.999, 24.189], [1.086, 4.749, 23.761], [7.486, 9.999, 24.185], [6.339, 8.248, 23.762], [8.937, 8.216, 18.674], [1.087, 1.247, 23.761], [3.655, 8.353, 18.614], [-0.165, 4.75, 22.175], [1.897, 6.113, 16.84], [-0.13, 8.275, 20.07], [6.159, 9.181, 15.221], [2.557, 1.251, 22.373], [7.809, 8.249, 22.372], [7.806, 4.75, 22.371], [5.167, 8.254, 19.964], [9.625, 0.64, 18.459], [1.081, 6.628, 20.262], [9.087, 6.38, 20.518], [7.485, 3.001, 24.189], [5.085, 1.241, 22.179], [2.401, 6.7, 18.737], [-0.166, 1.241, 22.177], [3.868, 5.028, 16.414], [3.83, 10.032, 20.554], [6.337, 1.248, 23.763], [5.077, 1.162, 19.965], [2.696, 1.989, 16.873], [0.001, 4.832, 20.032], [2.472, 10.036, 18.911], [6.409, 2.861, 17.178], [3.672, 3.001, 22.665], [5.08, 4.889, 19.961], [2.235, 6.499, 24.187], [5.085, 8.247, 22.179], [0.665, 9.207, 13.853], [8.923, 10.0, 22.66], [6.338, 4.749, 23.763], [2.557, 8.25, 22.372], [-0.206, 3.001, 24.131], [3.672, 6.501, 22.662], [5.045, 10.001, 24.135], [-0.206, 10.0, 24.133], [6.71, 1.481, 18.739], [7.766, -0.429, 18.814], [3.804, 6.529, 20.534], [8.923, 6.5, 22.66], [7.589, 5.1, 15.313], [1.088, 8.441, 18.366], [4.697, 6.304, 12.638], [5.128, 0.287, 14.692], [2.339, 3.872, 15.843], [7.463, 6.348, 16.856], [1.518, 4.576, 18.772], [5.871, 1.056, 13.097], [7.505, 8.253, 16.162], [0.586, 4.54, 16.863], [1.845, 0.146, 17.064], [9.031, -0.453, 20.561], [6.295, 9.922, 20.203], [3.622, 7.412, 13.797], [7.788, 6.96, 14.559], [-0.024, 1.177, 20.07], [9.482, 8.127, 15.9], [3.933, 0.887, 18.357], [6.342, 6.597, 20.18], [0.591, 2.706, 16.954], [-0.224, 7.107, 14.236], [4.257, 6.749, 15.367], [3.575, 1.189, 15.241], [-0.634, 5.217, 15.467], [6.752, 4.693, 13.605], [-0.115, 9.822, 16.8]]}, "notes_on_the_results": {"known_limit": "Where our DFT code holds a lanthanide's 4f shell in the core, it uses pslibrary's PAW files with an added f projector. That projector was set by agreement with VASP, so a repeat in VASP isn't wholly independent. "}, "run_times": ["melt and quench of 2 cells with the learned potential PET-MAD, 64 runs (170 atoms): 2,599 to 6,915 s each on 4 vCPUs (AMD EPYC, Intel Xeon).", "r²SCAN relaxation in our DFT code, 128 runs (170 atoms): 125 to 1,267 s each on 16 vCPUs (AMD EPYC, Intel Xeon).", "HSE06 single point in our DFT code, 4 runs (170 atoms): 543 to 1,200 s each on 16 vCPUs (AMD EPYC, Intel Xeon)."]}